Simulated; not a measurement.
{"formula": "Ba4PdP2", "space_group": "I-42d", "property": "lattice thermal conductivity", "of": {"temperature_K": 300}, "method": {"name": "the phonons' Boltzmann equation with three-phonon, four-phonon and isotope scattering, and wave-like tunnelling between branches, on forces from r²SCAN+rVV10", "program": "The DFT code, phono3py 4.13 and FourPhonon 1.3, with our own scripts for the force constants", "known_error": "In our test of r²SCAN near 300 K on 44 crystals that are bonded in three dimensions, it lay typically 13% above single crystals' measured values and 50% above polycrystals', and one in ten was off by a factor of 2."}, "notes": ["The crystal is taken as perfectly ordered, and any mixing of its elements on one kind of site, as in a solid solution, would usually lower the conductivity, and greatly if their masses differ widely.", "The conductivity is a mean over directions, for the perfect lattice as it is at 0 K, whether or not that survives to this temperature.", "The force constants were fitted to the forces in 100 randomly displaced supercells, with Born charges found by perturbation theory with r²SCAN.", "The strongest bonds set the cubic forces' share, which says little of a loosely held atom.", "The carriers' medians are weighted by the heat that each mode carries, and that of the free path needn't be the product of the other two. These medians follow whichever modes still carry the heat, so more scattering can raise them.", "Branches are counted from the lowest at each wavevector.", "The phonons' mesh has 686 wavevectors, and a listed mode's share of the heat is that of all its equivalent wavevectors together. The modes nearest Γ also stand for the longer waves that the mesh misses, so their shares, and those of the lowest frequencies, depend on the mesh.", "Tunnelling between branches is in the conductivity, and is left out of the shares of the heat and of the medians.", "Wavevectors q are in the reciprocal axes of the conventional cell."], "caution": "The crystal's structure or ground state is in some doubt; see the notes after the results.", "values": {"conductivity_W_per_m_K": 1.3, "conductivity_by_axis_W_per_m_K": {"a": 1.2, "b": 1.2, "c": 1.4}, "isotopically_pure_conductivity_W_per_m_K": 1.3, "conductivity_in_100_nm_grains_W_per_m_K": 0.98, "conductivity_by_axis_within_one_100_nm_grain_W_per_m_K": {"a": 0.92, "b": 0.92, "c": 1.1}, "frequency_below_which_heat_is_carried_in_100_nm_grains_cm-1": {"50%": 35, "90%": 92}, "percent_of_heat_by_the_lowest_three_branches_in_100_nm_grains": 68, "lattice_thermal_diffusivity_mm2_per_s": 1.0, "isochoric_heat_capacity_MJ_per_m3_K": 1.23, "heat_carriers": {"median_free_path_nm": 25, "median_speed_km_per_s": 1.6, "median_lifetime_ps": 13, "percent_of_heat_capacity_that_carries_half_the_heat": 1.1}, "frequency_below_which_heat_is_carried_cm-1": {"50%": 30, "90%": 79}, "percent_of_heat_by_frequency_cm-1": {"0 to 20": 25, "20 to 40": 46, "40 to 60": 13, "60 to 80": 6, "80 to 100": 4, "100 to 120": 3, "over 120": 3}, "percent_of_heat_by_branch": {"1": 26, "2": 27, "3": 22, "4": 3, "5": 2, "6": 1, "7 to 42": 19}, "modes_that_carry_the_most_heat": [{"branch": 3, "at": "q = (1/7, 0, 1/7)", "equivalent_wavevectors": 8, "frequency_cm-1": 23, "speed_km_per_s": 3.1, "lifetime_ps": 29, "percent_of_heat": 4.1}, {"branch": 3, "at": "q = (1/7, 0, 0)", "equivalent_wavevectors": 4, "frequency_cm-1": 18, "speed_km_per_s": 3.6, "lifetime_ps": 34, "percent_of_heat": 3.7}, {"branch": 2, "at": "q = (1/7, 0, 0)", "equivalent_wavevectors": 4, "frequency_cm-1": 8, "speed_km_per_s": 1.7, "lifetime_ps": 96, "percent_of_heat": 2.4}, {"branch": 3, "at": "q = (1/7, 1/7, 1/7)", "equivalent_wavevectors": 8, "frequency_cm-1": 26, "speed_km_per_s": 2.9, "lifetime_ps": 22, "percent_of_heat": 2.4}, {"branch": 2, "at": "q = (1/7, 0, 1/7)", "equivalent_wavevectors": 8, "frequency_cm-1": 15, "speed_km_per_s": 2.2, "lifetime_ps": 32, "percent_of_heat": 2.2}, {"branch": 1, "at": "q = (1/7, 0, 0)", "equivalent_wavevectors": 4, "frequency_cm-1": 8, "speed_km_per_s": 1.6, "lifetime_ps": 100, "percent_of_heat": 2.2}, {"branch": 3, "at": "q = (0, 0, 1/7)", "equivalent_wavevectors": 2, "frequency_cm-1": 17, "speed_km_per_s": 3.5, "lifetime_ps": 41, "percent_of_heat": 2.1}, {"branch": 1, "at": "q = (1/7, 0, 1/7)", "equivalent_wavevectors": 8, "frequency_cm-1": 11, "speed_km_per_s": 1.6, "lifetime_ps": 53, "percent_of_heat": 2.0}], "heat_capacity_weighted_anharmonic_linewidth_percent_of_frequency": 2.5, "cubic_forces_at_classical_thermal_displacements_percent_of_harmonic": 20, "four_phonon_percent_of_heat_carrying_phonons_scattering": 9, "tunnelling_percent_of_conductivity": 12}, "structure": {"cell": {"a": 9.713, "c": 9.706}, "sites": [["Ba", "16e", 0.0712, 0.1804, 0.3112], ["Pd", "4a", 0, 0, 0], ["P", "8d", 0.3744, 0.25, 0.125]], "relaxed_in": "r²SCAN+rVV10", "starting_structure": "a calculated one from the Alexandria database"}, "ground_state": {"method": "r²SCAN+rVV10", "program": "dft", "energy_above_hull_meV_per_atom": 0, "magnetic_order": "none"}, "notes_on_the_results": {"notes": ["The conductivity would be 10% higher without four-phonon scattering, and unchanged in the relaxation-time approximation.", "Our own correction for the longest sound waves, which phono3py's mesh samples poorly, gives 10% of the conductivity.", "The grains' walls are taken to scatter every phonon. The conductivity in grains includes 0.15 W/(m K) of tunnelling, which was calculated again with the walls' scattering added to the modes' widths. The values by axis within one grain include tunnelling.", "Tunnelling isn't calculated again for the mean values without four-phonon scattering and with one isotope of each element, but is held at 0.15 W/(m K).", "By the fitted force constants, the lowest optical mode at Γ is 42 cm⁻¹, moving the atoms mostly perpendicular to c, with 84% of its kinetic energy on Ba and 15% on Pd; and the lowest mode of the waves that double the cell, at q = (1/2, 0, 1/2), is 34 cm⁻¹, moving the atoms mostly perpendicular to c, with 78% of its kinetic energy on Ba and 20% on Pd. Under 40 cm⁻¹ the fit can be off by tens of cm⁻¹, and can hide a weak instability. A mode can be low because its atoms are heavy, so these shares needn't show which atom is held most loosely.", "A separate calculation of its harmonic spectrum, by frozen waves, found no imaginary mode at its own wavevectors.", "The remaining notes are on the crystal's structure and ground state.", "At its size, the gap in r²SCAN+rVV10 is typically 20 to 40% too narrow, by our tests, and can be under half the real one."]}, "run_times": {"this_property": ["Drawing of randomly displaced supercells: 1 s on 4 vCPUs (AMD EPYC).", "r²SCAN+rVV10 single point, 104 runs: from 8 s (56 atoms, 2 k-points) to 38 s (70 atoms, 9 k-points) on 16 vCPUs (AMD EPYC), summing to 32 min.", "r²SCAN DFPT permittivity and Born charges with their ground state (14 atoms, 5×5×5 k-mesh, further k-points of its own for the field's response): 73 s on 16 vCPUs (AMD EPYC).", "phono3py and FourPhonon, phonon Boltzmann transport with three-phonon scattering and randomly sampled four-phonon processes, after a fit of force constants to given forces (14 atoms, 686 three-phonon q-points): 4.4 min on 16 vCPUs (Intel Xeon).", "Together these used 10 vCPU-hours."]}}